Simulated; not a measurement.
{"formula": "Ba3Bi2F12", "space_group": "P1", "property": "effective masses", "method": {"name": "r²SCAN without spin–orbit coupling or phonons, as the bare bands' conductivity masses, averaged over each edge's carriers at 300 K", "program": "The DFT code and BoltzTraP2 26.3.1"}, "notes": ["A carrier's mass is the harmonic mean over directions.", "The distance to the next band is the least at one k-point, among the states within 0.1 eV of the edge.", "A density-of-states mass gives the effective density of states at 300 K, and can lie under the conductivity mass where a band isn't parabolic.", "Spin–orbit coupling on its heavy atoms can change the masses markedly.", "Values are capped at 50 mₑ. A heavier mass is only rough, and the interpolation's noise can make it far too light.", "Coordinates of k are in the reciprocal axes of the conventional cell.", "The remaining notes are on the crystal's structure and ground state.", "Without spin–orbit coupling, the gap in r²SCAN of a compound of Pb, Bi or Po can be far wider than the real one, as it is in PbTe and Bi₂Te₃.", "With spin–orbit coupling a gap in r²SCAN is usually too narrow, so it needn't be nearer the real one than the gap without."], "caution": "Some of these results are doubtful; see the notes after them.", "structure": {"cell": {"a": 4.343, "b": 4.384, "c": 17.652, "alpha": 91.47, "beta": 94.93, "gamma": 119.2}, "sites": [["Ba", "1a", 0, 0, 0], ["Ba", "1a", 0.2251, 0.5906, 0.7953], ["Ba", "1a", 0.4513, 0.1849, 0.59], ["Bi", "1a", 0.7597, 0.9112, 0.4059], ["Bi", "1a", 0.8188, 0.4919, 0.2041], ["F", "1a", 0.041, 0.9208, 0.2901], ["F", "1a", 0.0337, 0.9763, 0.1468], ["F", "1a", 0.0159, 0.3897, 0.4735], ["F", "1a", 0.1464, 0.5386, 0.6455], ["F", "1a", 0.3069, 0.6449, 0.9506], ["F", "1a", 0.3222, 0.052, 0.4361], ["F", "1a", 0.3966, 0.6618, 0.2106], ["F", "1a", 0.5317, 0.2366, 0.7447], ["F", "1a", 0.6958, 0.3521, 0.059], ["F", "1a", 0.7839, 0.3122, 0.3302], ["F", "1a", 0.7475, 0.811, 0.537], ["F", "1a", 0.9195, 0.9452, 0.8479]], "relaxed_in": "r²SCAN", "starting_structure": "a calculated one from the Alexandria database"}, "values": {"electron_mass_mₑ": 2.1, "electron_masses_by_direction_mₑ": {"at 2° from a": 0.99, "at 5° from the normal to the ac plane": 2.4, "normal to the ab plane": "over 50"}, "electron_density_of_states_mass_mₑ": 2.5, "effective_density_of_conduction_states_at_300_K_per_cm3": 9.9e+19, "conduction_bottom_at": "zone-boundary point k = (0.5, 0, −0.5)", "distance_to_the_next_conduction_band_eV": 0.18, "hole_mass_mₑ": 12, "hole_masses_by_direction_mₑ": {"at 7° from the normal to the bc plane": 5.7, "at 2° from b": 13, "normal to the ab plane": "over 50"}, "hole_density_of_states_mass_mₑ": 8.1, "effective_density_of_valence_states_at_300_K_per_cm3": 5.8e+20, "valence_top_at": "zone-boundary point k = (0.5, 0, −0.5)", "distance_to_the_next_valence_band_eV": 0.08}, "ground_state": {"method": "r²SCAN", "program": "dft", "energy_above_hull_meV_per_atom": 68, "magnetic_order": "none"}, "notes_on_the_results": {"notes": ["Electrons, whose edge lies at the zone-boundary point k = (0.5, 0, −0.5): 0.99 mₑ at 2° from a, 2.41 at 5° from the normal to the ac plane and 97000 normal to the ab plane, with a harmonic mean of 2.11. Their density-of-states mass, with all bands and valleys, is 2.50 mₑ. At the edge's own wavevector, the next band lies 0.20 eV higher. Among the states within 0.1 eV of the edge, that vertical distance falls to about 0.18 eV.", "Holes, whose edge lies at the zone-boundary point k = (0.5, 0, −0.5): 5.66 mₑ at 7° from the normal to the bc plane, 12.8 at 2° from b and 28000 normal to the ab plane, with a harmonic mean of 11.8. Their density-of-states mass, with all bands and valleys, is 8.09 mₑ. At the edge's own wavevector, the next band lies 0.27 eV lower. Among the states within 0.1 eV of the edge, that vertical distance falls to about 0.08 eV."], "on_the_method": {"known_error": "We have no test on bands as narrow as its holes', whose masses depend strongly on the functional, and whose real carriers often hop as small polarons."}}, "run_times": {"this_property": ["r²SCAN single point with band energies, 5 runs (17 atoms, 36 k-points): from 21 s (bands at 102 k-points) to 56 s (bands at 320 k-points) on 16 vCPUs (AMD EPYC), summing to 3.4 min.", "r²SCAN single point with band energies (17 atoms, 36 k-points, bands at 2 k-points): 28 s on 4 vCPUs (AMD EPYC).", "BoltzTraP2, band interpolation and Boltzmann transport (17 atoms, 4 bands, 620 irreducible k-points): 10 s on 4 vCPUs (AMD EPYC).", "Together these used 57 vCPU-minutes."]}}